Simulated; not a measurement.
{"formula": "Cs2Al2O3F2", "space_group": "C2/m", "property": "spin–orbit splittings at the band edges", "method": {"name": "r²SCAN with spin–orbit coupling", "program": "dft", "known_error": "In our tests on 11 semiconductors with no atom heavier than tellurium, r²SCAN's split-off energies were typically 5% under the measured ones (in Carrier and Wei, arXiv:cond-mat/0403409), while its gaps are usually too narrow, and its spin splittings have had only one test against measurement (Sakano et al., arXiv:1205.3005)."}, "notes": ["The bands, and so the gap, were made self-consistent with spin–orbit coupling, with no atom moved.", "The crystal has an inversion, which with time reversal keeps every level twofold, so no band's spins are split.", "Coordinates of k are in the reciprocal axes of the conventional cell.", "The remaining notes are on the crystal's structure and ground state.", "The gap in r²SCAN is typically 20 to 30% too narrow, by our tests."], "structure": {"cell": {"a": 11.475, "b": 8.616, "c": 6.754, "beta": 90.8}, "sites": [["Cs", "4i", 0.0965, 0, 0.7347], ["Cs", "4i", 0.3494, 0, 0.3421], ["Al", "8j", 0.1271, 0.3078, 0.1263], ["O", "4e", 0.25, 0.25, 0], ["O", "4g", 0, 0.2581, 0], ["O", "4i", 0.3682, 0, 0.7979], ["F", "8j", 0.1263, 0.203, 0.3484]], "relaxed_in": "r²SCAN", "starting_structure": "a guess, made by putting other elements into another crystal's structure, and relaxing or resizing it with learned potentials"}, "values": {"r²SCAN_gap_without_the_coupling_eV": 5.05, "r²SCAN_gap_with_the_coupling_eV": 5.05, "valence_top_at": "near k = (0.01, 0.02, −0.47)", "conduction_bottom_at": "Γ", "valence_spin_splitting_meV": 0, "valence_spin_splitting_coefficient_α_eV_Å": 0, "conduction_spin_splitting_meV": 0, "conduction_spin_splitting_coefficient_α_eV_Å": 0}, "ground_state": {"method": "r²SCAN", "program": "dft", "energy_above_hull_meV_per_atom": 0, "magnetic_order": "none"}, "notes_on_the_results": {"notes": ["Without the coupling, neither edge is a threefold level that lies clear of the other bands, so no split-off energy is given."]}, "run_times": {"this_property": ["r²SCAN+SOC single point with band energies (18 atoms, 30 k-points, with a search for the band edges over many further k-points): 25 s on 16 vCPUs (Intel Xeon)."]}}